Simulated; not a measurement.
{"formula": "K3Na3MgBr8", "space_group": "R-3m", "property": "relaxed structure and formation energy", "method": {"name": "r²SCAN+rVV10", "program": "dft"}, "notes": ["A learned potential took the relaxation's first steps, and DFT finished it. No distortion of lower symmetry was looked for, except any that an order of spins or orbitals brings, so the crystal may be unstable against one.", "The hull is built from a list of measured and predicted phases of these elements, in the same method. Most of those were relaxed by a learned potential and then loosely by DFT, which in a few left the potential's cell as it was.", "A label such as Br1 counts that element's sites, in the structure's order.", "The formation energy is relative to bcc K, bcc Na, hcp Mg and solid Br₂.", "Our list of phases has no other structure of this formula, so none was compared.", "The gap of a halide in r²SCAN+rVV10 is typically 25 to 35% too narrow, by our tests."], "values": {"formation_energy_eV_per_atom": -1.836, "energy_above_hull_meV_per_atom": 24, "cohesive_energy_eV_per_atom": 3.16, "band_gap_eV": 4.84, "gap_is_direct": true, "least_direct_gap_eV": 4.84, "density_g_per_cm3": 3.03, "volume_Å3_per_atom": 31.01, "magnetic_order": "none", "dimensions_of_bonding": 3, "is_polar": false, "nearest_neighbours_Å": {"Mg–Br": 2.72, "Na–Br": 2.96, "K–Br": 3.21}, "neighbours": {"K": "6 Br (2 at 3.21 and 4 at 3.22 Å) [KBr₆ octahedron, angles 75 to 105°]", "Na": "6 Br (2 at 2.96 and 4 at 2.98 Å) [NaBr₆ octahedron, angles 79 to 101°]", "Mg": "6 Br at 2.72 Å [MgBr₆ octahedron]", "Br1": "3 Na at 2.96 Å and 3 K at 3.21 Å", "Br2": "1 Mg at 2.72 Å, 2 Na at 2.98 Å and 2 K at 3.22 Å"}, "lowest_mixture_of_other_formulas": [{"formula": "NaBr", "space_group": "Fm-3m", "share_of_atoms": 0.4, "formation_energy_eV_per_atom": -1.8, "structure_is_from": "the Materials Project"}, {"formula": "KMgBr3", "space_group": "Pnma", "share_of_atoms": 0.333, "formation_energy_eV_per_atom": -1.839, "structure_is_from": "Alexandria"}, {"formula": "KBr", "space_group": "Fm-3m", "share_of_atoms": 0.267, "formation_energy_eV_per_atom": -1.979, "structure_is_from": "the Materials Project"}], "energy_above_that_mixture_meV_per_atom": 24}, "structure": {"cell": {"a": 8.495, "c": 22.327}, "sites": [["K", "9d", 0.5, 0, 0.5], ["Na", "9e", 0.5, 0, 0], ["Mg", "3a", 0, 0, 0], ["Br", "6c", 0, 0, 0.2595], ["Br", "18h", 0.1531, 0.8469, 0.0683]], "relaxed_in": "r²SCAN+rVV10", "before_relaxation": {"source": "a calculated one from the Alexandria database", "space_group": "R-3m", "cell": {"a": 8.684, "c": 22.816}, "sites": [["K", "9d", 0.5, 0, 0.5], ["Na", "9e", 0.5, 0, 0], ["Mg", "3a", 0, 0, 0], ["Br", "6c", 0, 0, 0.2593], ["Br", "18h", 0.1511, 0.8489, 0.0678]]}}, "notes_on_the_results": {"notes": ["Through its 6 Br, Na shares edges with 4 Na and 2 Mg. Through its 6 Br, Mg shares edges with 6 Na. That count leaves out K.", "No moments survive from a start with parallel spins.", "The band gap is direct, at Γ."], "on_the_method": {"known_error": "On compounds with a large volume per atom in our tests, it missed measured formation enthalpies by 0.06 eV per atom and volumes by 1.7% on average. Its competing phases and elements may have used any of our builds. Put on one zero, their energies agreed within 0.13 meV per atom in nine of ten, but about one magnetic run in fifty ended in another state."}}, "run_times": {"relaxation_and_ground_state": ["The learned potential PET-MAD, first guess at the structure, which DFT may not use (15 atoms): 9 s on 4 vCPUs (Intel Xeon).", "r²SCAN+rVV10 single point, 2 runs (15 atoms): 8 s (25 k-points, spin-polarised) and 16 s (108 k-points) on 4 vCPUs.", "r²SCAN+rVV10 relaxation (15 atoms, 25 k-points, 5 steps): 5 s on 16 vCPUs (AMD EPYC).", "r²SCAN+rVV10 single point with band energies (15 atoms, 25 k-points, bands at 35 k-points): 8 s on 16 vCPUs (Intel Xeon).", "r²SCAN+rVV10 single point with band energies (15 atoms, 25 k-points, bands at 3 k-points): 11 s on 4 vCPUs (Intel Xeon).", "Together these used 6.4 vCPU-minutes."]}}